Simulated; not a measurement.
{"formula": "LaCo2Al2B", "space_group": "P4/mmm", "property": "electric field gradients and quadrupole couplings", "method": {"name": "r²SCAN", "program": "dft", "known_error": "In our tests on 74 crystals, none a known magnet or with a U, 83 quadrupole couplings lay typically 10% from the measured ones, but small ones can be far off, and in four salts with nearly degenerate d orbitals Fe's Mössbauer splittings were mostly 1.6 to 3 times too large."}, "notes": ["The gradients are for atoms at rest. Vzz is the tensor's principal value of largest size. A coupling is the size of eQVzz/h, for the isotope's tabulated quadrupole moment Q (Stone, IAEA, INDC(NDS)-0833, 2021).", "The gradients are those of the magnetic state, whose order, uneven filling of the orbitals or slight distortion can give a site a gradient or an asymmetry that the structure's symmetry forbids. Where it makes a site's atoms differ, the largest is given. An NQR line leaves out the hyperfine field of that order, which would split it.", "The remaining notes are on the crystal's structure and ground state.", "r²SCAN puts the magnetic metals Cr, Fe and Co too low in energy beside many of their compounds, so one that has been made can seem unstable, most of all where that element is among its competing phases.", "r²SCAN can give a metal moments that are too large, or that the real one lacks, and can choose the wrong order."], "caution": "Some of these results are doubtful; see the notes after them.", "structure": {"cell": {"a": 4, "c": 5.732}, "sites": [["La", "1a", 0, 0, 0], ["Co", "2e", 0, 0.5, 0.5], ["Al", "2h", 0.5, 0.5, 0.2591], ["B", "1b", 0, 0, 0.5]], "relaxed_in": "r²SCAN", "starting_structure": "a calculated one from the Alexandria database"}, "values": {"sites": {"La": {"Vzz_1e21_V_per_m2": -8.58, "asymmetry": 0.0, "isotope": "139La", "quadrupole_coupling_size_MHz": 42.7, "highest_NQR_line_MHz": 9.16}, "Co": {"Vzz_1e21_V_per_m2": -3.05, "asymmetry": 0.37, "isotope": "59Co", "quadrupole_coupling_size_MHz": 31.0, "highest_NQR_line_MHz": 6.54}, "Al": {"Vzz_1e21_V_per_m2": -0.09, "asymmetry": 0.0, "Vzz_axis": "along c", "isotope": "27Al", "quadrupole_coupling_size_MHz": 0.334, "highest_NQR_line_MHz": 0.1}, "B": {"Vzz_1e21_V_per_m2": 1.71, "asymmetry": 0.0, "isotope": "11B", "quadrupole_coupling_size_MHz": 1.68, "highest_NQR_line_MHz": 0.838}}}, "ground_state": {"method": "r²SCAN", "program": "dft", "energy_above_hull_meV_per_atom": 104, "magnetic_order": "ferromagnetic", "kind_of_order_is_decided_in_this_method": false}, "notes_on_the_results": {"notes": ["By Löwdin's projections, Al's p orbital along the axis of Vzz holds 0.74 electrons, and the two across it 0.74 each on average. These counts move charge from anions to cations, so they compare only between sites with like neighbours, and to about 0.03 electron. In our tests an imbalance of under 0.2 electron followed the gradient poorly.", "At La, Co and B, a coarser mesh of k-points may change the gradient by up to a quarter, or by 0.04 × 10²¹ V/m² where it is small.", "The remaining notes are on the crystal's structure and ground state.", "The magnetic order is undecided, since the lowest states are too close to rank with confidence."]}, "run_times": {"this_property": ["r²SCAN single point with electric field gradients, 2 runs (6 atoms, spin-polarised): 26 s (1,936 k-points) and 62 s (4,356 k-points) on 16 vCPUs (Intel Xeon).", "r²SCAN single point (6 atoms, 1,176 k-points, spin-polarised): 61 s on 4 vCPUs (Intel Xeon).", "Together these used 28 vCPU-minutes."]}}